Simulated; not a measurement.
{"formula": "Mn2Au4Zn3", "space_group": "C2/m", "property": "Mössbauer parameters", "of": {"nucleus": "197Au"}, "method": {"name": "r²SCAN", "program": "dft", "known_error": "Those of linear gold(I) were 11 to 38% too small, and those of square-planar gold(III) up to 1.9 mm/s off, most of all where the measured one is near zero. These runs use the DFT code's usual PAW data, as the ground state did."}, "notes": ["The hyperfine field rests on the calculated magnetic order, leaves out its orbital and dipolar parts, which can be as large, and isn't given as a value. It has hardly been tested at this nucleus, and may be several times off.", "Spin–orbit coupling is left out, which can move the gradients at and beside Au. In our tests it moved some heavy elements' by next to nothing, and Bi's in Bi₂Se₃ by over half.", "The gradients are those of the magnetic state, whose order, uneven filling of the orbitals or slight distortion can give a site a gradient or an asymmetry that the structure's symmetry forbids.", "The line was fitted to shifts from −1.47 to +2.45 mm/s, so one outside that range may be further off.", "The remaining notes are on the crystal's structure and ground state.", "r²SCAN can give a metal moments that are too large, or that the real one lacks, and can choose the wrong order."], "caution": "The crystal's structure or ground state is in some doubt; see the notes after the results.", "structure": {"cell": {"a": 8.537, "b": 4.094, "c": 8.427, "beta": 103.94}, "sites": [["Mn", "4i", 0.3158, 0, 0.7778], ["Au", "4i", 0.0289, 0, 0.3389], ["Au", "4i", 0.3476, 0, 0.1114], ["Zn", "2a", 0, 0, 0], ["Zn", "4i", 0.3441, 0, 0.44]], "relaxed_in": "r²SCAN", "starting_structure": "a calculated one from the Alexandria database"}, "values": {"sites": {"Au1": {"isomer_shift_mm_per_s": null, "quadrupole_splitting_mm_per_s": 0.48, "Vzz_1e21_V_per_m2": 4.25, "asymmetry": 0.6, "Vzz_axis": "along b", "contact_hyperfine_field_T": null}, "Au2": {"isomer_shift_mm_per_s": null, "quadrupole_splitting_mm_per_s": 0.32, "Vzz_1e21_V_per_m2": 2.95, "asymmetry": 0.26, "Vzz_axis": "at 49° to its shortest bond (to Zn)", "contact_hyperfine_field_T": null}}}, "ground_state": {"method": "r²SCAN", "program": "dft", "energy_above_hull_meV_per_atom": 36, "magnetic_order": "antiferromagnetic", "kind_of_order_is_decided_in_this_method": false}, "notes_on_the_results": {"notes": ["The parameters are for atoms at rest. Velocities are for the γ ray of 77.3 keV. The splitting has the sign of eQVzz, for the ground level's tabulated quadrupole moment Q of +547 mb (Stone, IAEA, INDC(NDS)-0833, 2021). A site's number counts its element's sites in the structure's order.", "At Au1 the isomer shift comes out as +2.62 mm/s.", "At Au1 the calculation gives a contact hyperfine field of size 109.9 T.", "At Au2 the isomer shift comes out as +2.63 mm/s.", "At Au2 the calculation gives a contact hyperfine field of size 157.6 T.", "By Löwdin's projections in the DFT code, Au1's d orbitals hold 9.74 electrons, and dxy + dx²−y² − (dxz + dyz)/2 − dz² is +0.01, with z along the axis of Vzz; Au2's d orbitals hold 9.74 electrons, and dxy + dx²−y² − (dxz + dyz)/2 − dz² is 0.00, with z along the axis of Vzz. These counts move charge from anions to cations, so they compare only between sites with like neighbours, and to about 0.03 electron. A positive imbalance makes Vzz more positive, but uneven p orbitals, which aren't counted, often outweigh it.", "The isomer shift is against a source in Pt, from the density at the nucleus by a straight line that is fitted to the measured shifts of 12 sites. It misses those by nearly a fifth of their range, so the shift isn't given as a value.", "The remaining notes are on the crystal's structure and ground state.", "The crystal's relaxation began in space group P-1 with 9 atoms in the primitive cell, and ended within 0.03 Å of the higher symmetry of space group C2/m.", "The magnetic order is undecided, since the lowest states are too close to rank with confidence."]}, "run_times": {"this_property": ["r²SCAN single point with electric field gradients (18 atoms, 728 k-points, spin-polarised): 91 s on 60 vCPUs (Intel Xeon).", "r²SCAN single point with electric field gradients on a coarser k-mesh as a check (18 atoms, 396 k-points, spin-polarised): 2.0 min on 16 vCPUs (Intel Xeon).", "r²SCAN single point (18 atoms, 396 k-points, spin-polarised): 3.0 min on 16 vCPUs (AMD EPYC).", "Together these used 2.8 vCPU-hours."]}}